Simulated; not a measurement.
{"formula": "C6H10N18O4", "space_group": "P2_1/c", "property": "band gap", "method": {"name": "HSE06, without phonons or spin–orbit coupling, but for the values that name the coupling", "program": "dft", "known_error": ""}, "notes": ["HSE06's band edges were sought on its k-mesh, at points where the ground state's bands lie at or near their edges, and where its own levels pointed to a narrower gap. So a place that symmetry doesn't fix is usually taken from those bands, and is only rough.", "Coordinates of k are in the reciprocal axes of the conventional cell."], "structure": {"cell": {"a": 9.217, "b": 5.453, "c": 14.808, "beta": 100.77}, "sites": [["C", "4e", 0.0231, 0.0932, 0.4736], ["C", "4e", 0.0779, 0.5858, 0.1107], ["C", "4e", 0.2356, 0.1103, 0.009], ["H", "4e", 0.3166, 0.1025, 0.2174], ["H", "4e", 0.3132, 0.2201, 0.8082], ["H", "4e", 0.3926, 0.6165, 0.8575], ["H", "4e", 0.4722, 0.5931, 0.1154], ["H", "4e", 0.4775, 0.0988, 0.7082], ["O", "4e", 0.0235, 0.5614, 0.6773], ["O", "4e", 0.1986, 0.7085, 0.2519], ["N", "4e", 0.1008, 0.754, 0.1861], ["N", "4e", 0.145, 0.1973, 0.5269], ["N", "4e", 0.177, 0.0889, 0.6094], ["N", "4e", 0.2727, 0.0664, 0.9282], ["N", "4e", 0.2921, 0.5494, 0.5739], ["N", "4e", 0.3551, 0.6358, 0.4435], ["N", "4e", 0.3667, 0.7035, 0.5298], ["N", "4e", 0.3806, 0.1914, 0.271], ["N", "4e", 0.4591, 0.0058, 0.3301]], "relaxed_in": "r²SCAN+rVV10", "starting_structure": "a measured one from the Crystallography Open Database"}, "values": {"band_gap_eV": 3.13, "gap_type": "indirect", "valence_top_at": "zone-boundary point k = (0.5, 0, 0)", "conduction_bottom_at": "near k = (0, 0.4, 0)", "least_direct_gap_eV": 3.23, "least_direct_gap_at": "zone-boundary point k = (0.5, 0, 0)", "band_gap_with_spin_orbit_eV": 3.13}, "ground_state": {"method": "r²SCAN+rVV10", "program": "dft", "energy_above_hull_meV_per_atom": 483, "band_gap_eV": 2.33, "magnetic_order": "none"}, "notes_on_the_results": {"notes": ["Spin–orbit coupling doesn't change the gap in r²SCAN on this structure, and so is taken not to change HSE06's."]}, "run_times": {"this_property": ["HSE06 single point with band energies (76 atoms, 18 k-points, bands at 8 k-points): 59 s on 32 vCPUs (Intel Xeon).", "r²SCAN single point, 2 runs (76 atoms): 7 s (18 k-points) and 19 s (60 k-points) on 16 vCPUs.", "r²SCAN single point with band energies, 2 runs (76 atoms, 18 k-points): 27 s (bands at 44 k-points) and 49 s (bands at 54 k-points) on 16 vCPUs (Intel Xeon).", "r²SCAN+SOC single point with band energies (76 atoms, 18 k-points, with a search for the band edges over many further k-points): 76 s on 16 vCPUs (Intel Xeon).", "Together these used 79 vCPU-minutes.", "Of these, the runs added for a study of the band edges with spin–orbit coupling (methods run: r²SCAN, r²SCAN+SOC) used 47 vCPU-minutes.", "A calculation may also rest on runs that weren't added for it."]}}